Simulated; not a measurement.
{"formula": "Nd3CuSnS7", "space_group": "P6_3", "property": "surface energy and band edges", "of": {"face": "(1 0 -1 1)", "terminations": ["S, with S at 0.22 Å and Cu at 0.87 Å beneath it as cut", "S, with Nd at 0.59 Å beneath it as cut"]}, "method": {"name": "r²SCAN on a slab", "program": "our DFT code"}, "notes": ["The cut isn't flat, but goes round some atoms.", "The cut breaks 9.3 Nd–S (2.80 to 3.15 Å) and 0.9 Sn–S (2.37 Å) bonds per nm², besides 3.7 Nd–S (3.61 Å) and 0.9 Nd–Cu (3.20 Å) contacts, for the two new faces together.", "The slab's two sides differ, so its energy and stress are their means, and any pair of numbers is in the order of the terminations.", "The slab is bare and stoichiometric. A learned potential (PET-OMat) chose its cut.", "The values leave out spin–orbit coupling.", "The remaining notes are on the crystal's structure and ground state.", "Nd is calculated as trivalent, with its 4f electrons held in the core, so their moment and levels are left out. Its PAW file is pslibrary's, regenerated with an added f projector that was set by agreement with VASP.", "r²SCAN puts Cu's and Ag's filled d levels too high, so such a compound's gap is typically 0.6 to 1.1 eV too narrow, and can close.", "The ground state's values with spin–orbit coupling are our DFT code's without it, plus the changes that VASP finds in r²SCAN, since our DFT code can't add it with our PAW files that hold 4f electrons in the core."], "caution": "Some of these results are doubtful; see the notes after them.", "structure": {"cell": {"a": 10.079, "c": 6.232}, "sites": [["Nd", "6c", 0.144, 0.3589, 0], ["Cu", "2a", 0, 0, 0.0827], ["Sn", "2b", "1/3", "2/3", 0.4294], ["S", "2b", "1/3", "2/3", 0.8096], ["S", "6c", 0.0875, 0.568, 0.26], ["S", "6c", 0.1054, 0.2545, 0.5607]], "relaxed_in": "r²SCAN", "starting_structure": "a calculated one from the Materials Project", "slab": {"atoms": 96, "thickness_A": 20.3, "surface_cell": {"a": 10.08, "b": 11.85, "gamma": 64.8}}}, "values": {"mean_surface_energy_J_per_m2": null, "ionisation_energy_eV": null, "electron_affinity_eV": null}, "ground_state": {"method": "r²SCAN", "program": "our DFT code", "energy_above_hull_meV_per_atom": 0, "magnetic_order_without_4f_moments": "none"}, "notes_on_the_results": {"notes": ["As cut, the slab has an electric field inside, from a polar cut or from charge that passes between its sides, and it wasn't relaxed. Another termination of this face needn't have one. Such a field tilts a slab's levels, and makes its energy depend on its thickness. So its figures are unreliable, and none is given as a value."], "on_the_method": {"known_error": "None applies, since it gives no value."}}, "run_times": {"this_property": ["The learned potential PET-OMat, first guess at the structure, which DFT may not use (24 atoms): 8 s on 4 vCPUs (Intel Xeon).", "The learned potential PET-OMat, screening and relaxations of candidate slabs, 4 runs (at most 128 atoms): from 65 s (1 face) to 7.5 min (13 faces) on 16 vCPUs, summing to 13 min.", "Our DFT code, r²SCAN relaxation in a fixed cell, 14 runs (cell with vacuum): from 28 s (48 atoms, 6 k-points, 4 steps) to 15 min (144 atoms, 12 k-points, 7 steps) on 16 vCPUs, summing to 36 min.", "Our DFT code, r²SCAN single point, 26 runs: from 14 s (48 atoms, 16 k-points) to 17 min (144 atoms, 24 k-points, cell with vacuum) on 16 vCPUs, summing to 63 min.", "Our DFT code, r²SCAN single point, 7 runs: from 16 s (24 atoms, 16 k-points) to 90 s (24 atoms, 40 k-points) on 4 vCPUs, summing to 4.7 min.", "Our DFT code, r²SCAN single point with band energies, 4 runs (8 k-points, bands at 14 k-points, cell with vacuum): from 93 s (72 atoms) to 3.1 min (96 atoms) on 16 vCPUs (AMD EPYC), summing to 9.1 min.", "Our DFT code, r²SCAN single point with band energies, 2 runs (24 atoms, bands at 1 k-point): 17 s (16 k-points) and 26 s (36 k-points) on 4 vCPUs (AMD EPYC).", "Our DFT code, HSE06 single point with band energies (24 atoms, 36 k-points, bands at 2 k-points): 2.2 min on 32 vCPUs (AMD EPYC).", "Our DFT code, HSE06 single point, 4 runs (cell with vacuum): from 19 min (48 atoms, 4 k-points) to 30 min (72 atoms, 2 k-points) on 16 vCPUs (AMD EPYC), summing to 90 min.", "Our DFT code, HSE06 single point, 2 runs (cell with vacuum): 12 min (72 atoms, 2 k-points) and 2.1 h (96 atoms, 4 k-points) on 32 vCPUs (AMD EPYC).", "Together these used 130 vCPU-hours.", "These runs were for 8 cuts of its faces together."]}}